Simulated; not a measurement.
{"formula": "Co5Rh2", "space_group": "C2/c", "property": "plasma frequency and Fermi velocity", "method": {"name": "r²SCAN", "program": "The DFT code and BoltzTraP2 26.3.1", "known_error": "In our tests on 28 metals, its plasma frequencies missed the measured ones by 13% in the median and were mostly too high, most of all in the magnets Fe and FeSn, at 1.7 and 2.6 times the measured."}, "notes": ["BoltzTraP2 interpolated the bands from 7352 irreducible k-points. The sums over the Fermi surface are at 300 K, without spin–orbit coupling. The plasma frequency is Drude's, unscreened. All electrons are taken to have one mean free path λ, which isn't calculated. Correlations that make electrons heavier are left out.", "These are the figures of the magnetic order that is given, and can change much with that order.", "The remaining notes are on the crystal's structure and ground state.", "r²SCAN puts the magnetic metals Cr, Fe and Co too low in energy beside many of their compounds, so one that has been made can seem unstable, most of all where that element is among its competing phases.", "r²SCAN can give a metal moments that are too large, or that the real one lacks, and can choose the wrong order."], "caution": "The crystal's structure or ground state is in some doubt; see the notes after the results.", "structure": {"cell": {"a": 11.326, "b": 4.406, "c": 6.643, "beta": 94.48}, "sites": [["Co", "4e", 0, 0.1681, 0.25], ["Co", "8f", 0.1506, 0.1667, 0.9635], ["Co", "8f", 0.2132, 0.3238, 0.3171], ["Rh", "8f", 0.0749, 0.3232, 0.6055]], "relaxed_in": "r²SCAN", "starting_structure": "a calculated one from the Alexandria database"}, "values": {"plasma_frequency_eV": 4.81, "rms_fermi_velocity_1e5_m_per_s": 3.59, "resistivity_times_mean_free_path_1e-16_ohm_m2": 9.86, "lowest_plasma_frequency_eV": 4.3, "highest_plasma_frequency_eV": 5.22, "resistivity_times_mean_free_path_along_best_axis_1e-16_ohm_m2": 7.86, "resistivity_times_mean_free_path_along_worst_axis_1e-16_ohm_m2": 11.9, "spin_polarisation_of_current_percent": 41}, "ground_state": {"method": "r²SCAN", "program": "dft", "energy_above_hull_meV_per_atom": 35, "magnetic_order": "ferromagnetic"}, "notes_on_the_results": {"notes": ["The plasma frequency is 5.22 eV at 5° from [101], 4.88 along b and 4.30 at 24° from [10−1], with a root mean square of 4.81.", "The resistivity times λ is 7.86 × 10⁻¹⁶ Ω m² at 10° from [101], 10.7 along b and 11.9 at 19° from [10−1], with a harmonic mean of 9.86.", "The mean plasma frequency is 4.03 eV for the majority spin and 2.62 eV for the minority spin, which add in squares. In these sums the two spins have 0.12 and 0.69 states per eV and atom, with root-mean-square velocities of 7.86 and 2.12 × 10⁵ m/s. With one relaxation time, the current's spin polarisation is 41%, in favour of the majority spin.", "The remaining notes are on the crystal's structure and ground state.", "The ground state leaves out spin–orbit coupling, which is strong on Rh, and can change or remove the moments, and with them the order and any gap."]}, "run_times": {"this_property": ["r²SCAN single point with band energies, 52 runs (14 atoms, 576 k-points, spin-polarised): from 31 s (bands at 137 k-points) to 2.6 min (bands at 272 k-points) on 16 vCPUs, summing to 59 min.", "BoltzTraP2, band interpolation and Boltzmann transport, 4 runs (14 atoms): from 19 s (21 bands, 137 irreducible k-points) to 57 s (22 bands, 2,620 irreducible k-points) on 4 vCPUs (Intel Xeon), summing to 2.1 min.", "BoltzTraP2, band interpolation and Boltzmann transport (14 atoms, 22 bands, 7,352 irreducible k-points): 2.6 min on 32 vCPUs (Intel Xeon).", "Together these used 17 vCPU-hours."]}}